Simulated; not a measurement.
{"formula": "Be2Si2AsP3", "space_group": "C2", "property": "point defect", "of": {"defect": "Nb on Si's site"}, "method": {"name": "r²SCAN supercell at one k-point, searched from several starting structures in PBEsol, corrected for its size, and set against HSE06's band edges", "program": "VASP 6.6.1, with our DFT code for the band edges and the permittivity, and pydefect 0.10.1 for the correction", "known_error": "Twenty donors' levels were 0.15 eV from measured ones on average, but the seven deeper than 0.1 eV were 0.4 off and the worst 1.4; formation energies were 0.5 eV off for Schottky and Frenkel pairs, nearly all in halides, and a like calculation of neutral oxygen vacancies was 0.8 eV off."}, "notes": ["Charges from +1 to −3 were calculated, in a supercell of 48 atoms whose images lie 9.7 Å apart. There, at one mean-value k-point, away from Γ, VASP relaxed 20 defect structures with PBEsol, and then, with r²SCAN, the best at each charge that the defect held. A relaxation stops, often at its first step in the second functional, once it is predicted to gain under 4 meV more in the first or 8 meV in the second, and that gain is counted. One that runs out of steps may have up to 50 meV left. The size correction (after Kumagai and Oba) uses a static permittivity of 9.9 to 10.3 by axis.", "Where Nb has a partly filled d or f shell, its levels are less sure, since r²SCAN misplaces such a shell.", "The remaining notes are on the crystal's structure and ground state.", "The gap in r²SCAN is typically 20 to 30% too narrow, by our tests."], "caution": "Some of these results are doubtful; see the notes after them.", "structure": {"cell": {"a": 11.519, "b": 5.168, "c": 5.174, "beta": 116.53}, "sites": [["Be", "4c", 0.128, 0, 0.8702], ["Si", "4c", 0.1268, 0.4867, 0.3824], ["As", "2a", 0, 0.761, 0], ["P", "2b", 0, 0.2283, 0.5], ["P", "4c", 0.25, 0.2424, 0.2379]], "relaxed_in": "r²SCAN", "starting_structure": "a calculated one from the Open Quantum Materials Database"}, "values": {"host_band_gap_eV": 1.68, "stable_charges": [1, 0, -1], "transition_levels": [{"charges": "+1/0", "above_valence_band_eV": 0.64, "below_conduction_band_eV": 1.04}, {"charges": "0/-1", "above_valence_band_eV": 1.46, "below_conduction_band_eV": 0.22}], "formation_energy_with_fermi_level_at_valence_band_top_eV": {"+1": 2.01, "0": 2.65, "-1": 4.1, "-2": 6.68}, "formation_energy_with_fermi_level_in_mid_gap_eV": 2.65, "growth_for_these_energies": {"favours_the_defect": "most", "chemical_potentials_from_elements_at_0_K_eV": {"Nb": -1.62, "Si": -0.47}, "in_equilibrium_with": ["solid BeSiAs₂ from the Materials Project", "solid BeSiP₂ from the Materials Project", "solid BeAs₂ (structure by analogy)", "solid Be₃P₂ (structure by analogy)", "solid NbP from the Materials Project"]}, "unpaired_electrons": {"+1": 0, "0": 1, "-1": 2}, "capture_of_a_carrier": {"charge_before": 1, "captures": "electron", "zero_phonon_line_eV": 1.04, "relaxation_energy_eV": 0.09, "mean_phonon_energy_meV": null, "huang_rhys_factor": null, "classical_barrier_to_nonradiative_capture_eV": null, "emission_peak_if_radiative_eV": 0.95, "emission_width_at_300_K_eV": 0.16}}, "ground_state": {"method": "r²SCAN", "program": "our DFT code", "energy_above_hull_meV_per_atom": 4, "magnetic_order": "none"}, "notes_on_the_results": {"notes": ["Aligned by the mean electrostatic potential, HSE06's valence-band top lies 0.31 eV below r²SCAN's, and its conduction-band bottom 0.08 eV above r²SCAN's, whose gap is 1.29 eV with the supercell's settings. Unless it is said below, a deep level stays put while those edges move, so its depth changes by that edge's shift.", "At a charge of +1, it has 3 P at 2.40 Å and 1 As at 2.48 Å, where Si had 3 P at 2.26 Å and 1 As at 2.34 Å. At a charge of 0, with one unpaired electron and 81% of the atoms' spin on one Nb, it has 3 P at 2.41 Å and 1 As at 2.48 Å, where Si had 3 P at 2.26 Å and 1 As at 2.34 Å. At a charge of −1, with two unpaired electrons and 82% of the atoms' spin on one Nb, it has 3 P at 2.43 Å and 1 As at 2.50 Å, where Si had 3 P at 2.26 Å and 1 As at 2.34 Å.", "These energies put the crystal 4 meV per atom above its competing phases of other formulas, which is within the functional's error, so it is taken as level with them, which narrows the chemical potentials' range or fixes them.", "At a charge of +1 the defect can capture an electron from the conduction-band bottom, which frees 1.04 eV. The atoms then move, by 0.8 amu^½ Å in mass-weighted distance, and give 0.09 eV to phonons, so the emission peaks at 0.95 eV. Of that relaxation, 0.02 eV is the correction for the cell's size, mostly for the ions' polarisation beyond it. The motion and its forces are only those within the cell. They relax too little within the cell for the phonons' energy to be told from noise, but by a classical estimate the band is 0.16 eV wide at half its height at 300 K. As it came, that energy is 49 meV, for a Huang–Rhys factor of 1.9, which is only for information. The two states' parabolas cross 2.4 eV up, which is the classical barrier to capture without light. Any error in HSE06's gap passes into these energies. With so little relaxation the barrier can't be told from noise either. In our tests in GaN, this method's emission peaks were 0.15 to 0.9 eV too low.", "With the Fermi level at the valence-band top, the formation energy is 9.61 eV at a charge of −3. By these runs that charge is never stable, and in a larger cell the defect may not keep it.", "At a charge of −2, where it isn't stable, the last carriers may be the band's own, which only so small a cell holds near the defect. Each charge's spin was chosen at a k-point that splits degenerate levels, and in PBEsol unless another came close there, so a higher one may be the true one. Only the nearest neighbours are listed, so longer bonds may be left out."]}, "run_times": {"this_property": ["Our DFT code, r²SCAN single point (8 atoms, 75 k-points): 9 s on 4 vCPUs (AMD EPYC).", "Our DFT code, HSE06 single point with band energies (8 atoms, 128 k-points, bands at 1 k-point): 62 s on 16 vCPUs (AMD EPYC).", "Our DFT code, r²SCAN single point with band energies (8 atoms, 128 k-points, bands at 4 k-points): 11 s on 4 vCPUs (AMD EPYC).", "Our DFT code, r²SCAN DFPT Γ-point phonons, permittivity and Born charges with their ground state (8 atoms, 144 k-points, 9×9×9 k-mesh for the density and further k-points of its own for the field's response): 47 s on 16 vCPUs (AMD EPYC).", "pydefect, finite-size charge corrections, 23 runs: 2 to 3 s each on 4 vCPUs (AMD EPYC), summing to 50 s.", "Its runs, timed or not, include those on the perfect crystal, and any on an element, but not those behind its hull of competing phases."]}}